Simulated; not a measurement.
{"formula": "CsAg2YBr6", "space_group": "R3", "property": "electric field gradients and quadrupole couplings", "method": {"name": "r²SCAN+rVV10", "program": "dft", "known_error": "In our tests on 74 crystals, 83 quadrupole couplings of various elements lay typically 10% from the measured ones, and within 25% four times in five, though small ones can be far off."}, "notes": ["The gradients are for atoms at rest. Vzz is the tensor's principal value of largest size. A coupling is the size of eQVzz/h, for the isotope's tabulated quadrupole moment Q (Stone, IAEA, INDC(NDS)-0833, 2021). A site's number counts its element's sites in the structure's order.", "The remaining notes are on the crystal's structure and ground state.", "r²SCAN+rVV10 puts Cu's and Ag's filled d levels too high, so such a compound's gap is typically 1 to 2 eV too narrow, and can close."], "caution": "The crystal's structure or ground state is in some doubt; see the notes after the results.", "structure": {"cell": {"a": 7.359, "c": 20.321}, "sites": [["Cs", "3a", 0, 0, 0], ["Ag", "3a", 0, 0, 0.2044], ["Ag", "3a", 0, 0, 0.7303], ["Y", "3a", 0, 0, 0.5431], ["Br", "9b", -0.0014, 0.6555, 0.138], ["Br", "9b", 0.128, 0.3355, 0.2988]], "relaxed_in": "r²SCAN+rVV10", "starting_structure": "a calculated one from the Alexandria database"}, "values": {"sites": {"Cs": {"Vzz_1e21_V_per_m2": 6.17, "asymmetry": 0.0, "isotope": "133Cs", "quadrupole_coupling_size_MHz": 0.512, "highest_NQR_line_MHz": 0.11}, "Ag1": {"Vzz_1e21_V_per_m2": 0.199, "asymmetry": 0.0}, "Ag2": {"Vzz_1e21_V_per_m2": -1.16, "asymmetry": 0.0}, "Y": {"Vzz_1e21_V_per_m2": -0.94, "asymmetry": 0.0}, "Br1": {"Vzz_1e21_V_per_m2": -12.9, "asymmetry": 0.43, "Vzz_axis": "at 86° to its shortest bond (to Y)", "isotope": "79Br", "quadrupole_coupling_size_MHz": 96.0, "highest_NQR_line_MHz": 49.5}, "Br2": {"Vzz_1e21_V_per_m2": -10.4, "asymmetry": 0.52, "Vzz_axis": "at right angles to c", "isotope": "79Br", "quadrupole_coupling_size_MHz": 77.3, "highest_NQR_line_MHz": 40.3}}}, "ground_state": {"method": "r²SCAN+rVV10", "program": "dft", "energy_above_hull_meV_per_atom": 56, "magnetic_order": "none"}, "notes_on_the_results": {"notes": ["By Löwdin's projections, Br1's p orbital along the axis of Vzz holds 1.89 electrons, and the two across it 1.80 each on average; Br2's p orbital along the axis of Vzz holds 1.84 electrons, and the two across it 1.80 each on average. These counts move charge from anions to cations, so they compare only between sites with like neighbours, and to about 0.03 electron. In our tests an imbalance of under 0.2 electron followed the gradient poorly.", "The remaining notes are on the crystal's structure and ground state.", "The crystal's relaxation moved far from the starting structure."]}, "run_times": {"this_property": ["r²SCAN+rVV10 single point with electric field gradients (10 atoms, 5×5×5 k-mesh): 59 s on 4 vCPUs (Intel Xeon).", "r²SCAN+rVV10 single point (10 atoms, 5×5×5 k-mesh): 55 s on 4 vCPUs (Intel Xeon).", "Together these used 7.6 vCPU-minutes."]}}